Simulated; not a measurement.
{"formula": "LaMg6Sn6", "space_group": "Immm", "property": "electric field gradients and quadrupole couplings", "method": {"name": "r²SCAN", "program": "dft", "known_error": "In our tests on 74 crystals, 83 quadrupole couplings of various elements lay typically 10% from the measured ones, and within 25% four times in five, though small ones can be far off."}, "notes": ["The gradients are for atoms at rest. Vzz is the tensor's principal value of largest size. A coupling is the size of eQVzz/h, for the isotope's tabulated quadrupole moment Q (Stone, IAEA, INDC(NDS)-0833, 2021). A site's number counts its element's sites in the structure's order.", "Spin–orbit coupling is left out, which can move the gradients at and beside Sn. In our tests it moved some heavy elements' by next to nothing, and Bi's in Bi₂Se₃ by over half.", "The remaining notes are on the crystal's structure and ground state.", "r²SCAN puts grey tin, the reference for Sn, about 0.1 eV per atom too far below white tin, the metal (against the real difference in Mehl et al., arXiv:2010.07168). So a metal's formation energy can be about 0.1 eV too high for each Sn atom, as our fit to measured intermetallics also finds, with a wide scatter. That changes its energy above the hull only where elemental Sn is a competing phase."], "caution": "Some of these results are doubtful; see the notes after them.", "structure": {"cell": {"a": 6.343, "b": 9.353, "c": 10.949}, "sites": [["La", "2a", 0, 0, 0], ["Mg", "4h", 0, 0.216, 0.5], ["Mg", "8k", 0.25, 0.25, 0.25], ["Sn", "4g", 0, 0.3469, 0], ["Sn", "4i", 0, 0, 0.3057], ["Sn", "4j", 0.5, 0, 0.142]], "relaxed_in": "r²SCAN", "starting_structure": "a calculated one from the Alexandria database"}, "values": {"sites": {"La": {"Vzz_1e21_V_per_m2": -5.23, "asymmetry": 0.07, "Vzz_axis": "along c (towards a neighbouring Sn)", "isotope": "139La", "quadrupole_coupling_size_MHz": 26.1, "highest_NQR_line_MHz": 5.58}, "Mg1": {"Vzz_1e21_V_per_m2": -0.44, "asymmetry": 0.25, "isotope": "25Mg", "quadrupole_coupling_size_MHz": 2.13, "highest_NQR_line_MHz": 0.632}, "Mg2": {"Vzz_1e21_V_per_m2": -0.56, "asymmetry": 0.47, "isotope": "25Mg", "quadrupole_coupling_size_MHz": 2.68, "highest_NQR_line_MHz": 0.774}, "Sn1": {"Vzz_1e21_V_per_m2": -5.43, "asymmetry": 0.44}, "Sn2": {"Vzz_1e21_V_per_m2": 27.0, "asymmetry": 0.13}, "Sn3": {"Vzz_1e21_V_per_m2": -13.7, "asymmetry": 0.9}}}, "ground_state": {"method": "r²SCAN", "program": "dft", "energy_above_hull_meV_per_atom": 108, "magnetic_order": "none"}, "notes_on_the_results": {"notes": ["At Mg1, Mg2, Sn1, Sn2 and Sn3, a coarser mesh of k-points may change the gradient by up to a quarter, or by 0.04 × 10²¹ V/m² where it is small.", "Where the asymmetry is near 1, Vzz's sign and axis say little."]}, "run_times": {"this_property": ["r²SCAN single point with electric field gradients, 2 runs (13 atoms): 7 s (288 k-points) and 11 s (576 k-points) on 16 vCPUs (AMD EPYC)."]}}